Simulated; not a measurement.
{"formula": "Ti3Mn4Ga", "space_group": "P4/mmm", "property": "electric field gradients and quadrupole couplings", "method": {"name": "r²SCAN", "program": "dft", "known_error": "In our tests on 74 crystals, none a known magnet or with a U, 83 quadrupole couplings lay typically 10% from the measured ones, but small ones can be far off, and in four salts with nearly degenerate d orbitals Fe's Mössbauer splittings were mostly 1.6 to 3 times too large."}, "notes": ["The gradients are for atoms at rest. Vzz is the tensor's principal value of largest size. A coupling is the size of eQVzz/h, for the isotope's tabulated quadrupole moment Q (Stone, IAEA, INDC(NDS)-0833, 2021). A site's number counts its element's sites in the structure's order.", "The gradients are those of the magnetic state, whose order, uneven filling of the orbitals or slight distortion can give a site a gradient or an asymmetry that the structure's symmetry forbids. Where it makes a site's atoms differ, the largest is given. An NQR line leaves out the hyperfine field of that order, which would split it.", "The remaining notes are on the crystal's structure and ground state.", "r²SCAN can give a metal moments that are too large, or that the real one lacks, and can choose the wrong order.", "r²SCAN's large moments on Mn made several metals' volumes over 5% too large in our tests."], "structure": {"cell": {"a": 3.145, "c": 11.759}, "sites": [["Ti", "1a", 0, 0, 0], ["Ti", "2g", 0, 0, 0.2548], ["Mn", "2h", 0.5, 0.5, 0.1286], ["Mn", "2h", 0.5, 0.5, 0.3789], ["Ga", "1b", 0, 0, 0.5]], "relaxed_in": "r²SCAN", "starting_structure": "a calculated one from the Alexandria database"}, "values": {"sites": {"Ti1": {"Vzz_1e21_V_per_m2": -0.06, "asymmetry": 0.0, "isotope": "49Ti", "quadrupole_coupling_size_MHz": 0.385, "highest_NQR_line_MHz": 0.082}, "Ti2": {"Vzz_1e21_V_per_m2": 1.98, "asymmetry": 0.0, "isotope": "49Ti", "quadrupole_coupling_size_MHz": 11.8, "highest_NQR_line_MHz": 2.54}, "Mn1": {"Vzz_1e21_V_per_m2": -1.0, "asymmetry": 0.0, "isotope": "55Mn", "quadrupole_coupling_size_MHz": 8.0, "highest_NQR_line_MHz": 2.4}, "Mn2": {"Vzz_1e21_V_per_m2": -1.33, "asymmetry": 0.0, "isotope": "55Mn", "quadrupole_coupling_size_MHz": 10.6, "highest_NQR_line_MHz": 3.18}, "Ga": {"Vzz_1e21_V_per_m2": -4.96, "asymmetry": 0.0, "Vzz_axis": "along c (towards a neighbouring Ti)", "isotope": "69Ga", "quadrupole_coupling_size_MHz": 20.5, "highest_NQR_line_MHz": 10.3}}}, "ground_state": {"method": "r²SCAN", "program": "dft", "energy_above_hull_meV_per_atom": 59, "magnetic_order": "antiferromagnetic"}, "notes_on_the_results": {"notes": ["By Löwdin's projections, Ga's p orbital along the axis of Vzz holds 1.05 electrons, and the two across it 0.88 each on average. These counts move charge from anions to cations, so they compare only between sites with like neighbours, and to about 0.03 electron. In our tests an imbalance of under 0.2 electron followed the gradient poorly.", "At Ti1, Ti2, Mn1 and Mn2, a coarser mesh of k-points may change the gradient by up to a quarter, or by 0.04 × 10²¹ V/m² where it is small."]}, "run_times": {"this_property": ["r²SCAN single point with electric field gradients, 2 runs (16 atoms, spin-polarised): 17 s (484 k-points) and 28 s (784 k-points) on 16 vCPUs (AMD EPYC).", "r²SCAN single point (16 atoms, 512 k-points, spin-polarised): 38 s on 16 vCPUs (Intel Xeon).", "Together these used 22 vCPU-minutes."]}}